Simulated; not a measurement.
{"formula": "FeAl", "space_group": "P4/mmm", "property": "the elastic constants, and the bulk, shear and Young's moduli", "method": {"name": "small strains, starting from the crystal as relaxed in r²SCAN", "program": "our DFT code", "run_in": "r²SCAN", "as_run": ["Our DFT code strained the relaxed crystal, in r²SCAN."], "by_quantity": ["bulk modulus: r²SCAN, Hill's mean"], "in_general": "The cell is strained slightly along each independent direction, its atoms are relaxed, and the elastic constants are read from the stresses, in the ground state's own method and magnetic order. The moduli are Hill's means for a dense polycrystal at 0 K. They say how a perfect crystal gives at first, and nothing of when it yields or breaks. Our DFT code, VASP or ABINIT gives the forces and stresses, and our own scripts fit the constants to them. Outside our DFT code they also relax the atoms, and they correct VASP's stress for its cutoff."}, "notes": ["Our DFT code strained the relaxed crystal, in r²SCAN."], "caution": "Some of these results are doubtful; see the notes after them.", "structure": {"cell": {"a": 3.052, "c": 2.711}, "sites": [["Fe", "1a", 0, 0, 0], ["Al", "1d", 0.5, 0.5, 0.5]], "relaxed_in": "r²SCAN", "starting_structure": "a measured one from the Crystallography Open Database"}, "values": {"bulk_modulus_in_GPa": 110, "shear_modulus_in_GPa": 57, "Young's_modulus_in_GPa": 146}, "notes_on_the_results": {"notes": ["Elastic constants in GPa (atoms relaxed under strains of about 2%, x along a and y in the plane of a and b): C₁₁ = 114, C₁₂ = 100, C₁₃ = 86.5, C₃₃ = 271, C₄₄ = 108, C₆₆ = 146.", "A polycrystal, by Hill's mean: bulk modulus 110 GPa, shear modulus 56.9 GPa, Young's modulus 146 GPa, Poisson's ratio 0.28. The crystal is so anisotropic that the mean is only a rough guide, since Reuss's and Voigt's bounds put the shear modulus between 26.4 and 87.4 GPa."]}, "run_times": {"this_calculation": ["Our DFT code, r²SCAN relaxation in a fixed cell for the elastic constants, 5 runs (4 atoms, 7,803 k-points, spin-polarised, 1 step): 9 to 27 s each on 16 vCPUs (AMD EPYC), summing to 94 s."]}}